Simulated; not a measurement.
{"formula": "C6H8CuIN2", "space_group": "P2_1/c", "property": "Bader charges", "method": {"name": "r²SCAN+rVV10, with Bader's analysis of the density", "program": "our DFT code", "known_error": "In our tests on over 100 crystals, our DFT code's and VASP's mean charges of an element differed by 0.01 e in the median, and by about 0.3 e at most, in perchlorates, where our DFT code's match a calculation with all the electrons."}, "notes": ["Sites are numbered by element in the order of the structure's list, and are given only where an element's atoms differ by 0.05 e or more.", "A Bader charge is not an oxidation state: in a salt it's usually smaller, and in an alloy it also counts how the atoms share the space.", "Our own script averages the atoms' charges, and gives any maximum of the density on a bond between two like atoms of a non-metal or metalloid to those atoms.", "The values leave out spin–orbit coupling.", "The remaining notes are on the crystal's structure and ground state.", "Another structure of this formula may hold other molecules, as an isomer does, and then isn't a form of the same compound.", "r²SCAN binds monovalent Cu in halides too weakly against divalent Cu and the metal, by 0.3 to 0.5 eV for each Cu atom in our tests against measurement. So it makes the real CuCl, CuBr and CuI unstable, and halides with less Cu too stable.", "r²SCAN+rVV10 puts Cu's and Ag's filled d levels too high, so such a compound's gap is typically 0.6 to 1.1 eV too narrow, and can close."], "structure": {"cell": {"a": 4.001, "b": 26.951, "c": 7.487, "beta": 95.84}, "sites": [["N", "4e", 0.215, 0.0878, 0.3027], ["N", "4e", 0.2532, 0.1811, 0.1473], ["H", "4e", 0.084, 0.1688, 0.7923], ["H", "4e", 0.0915, 0.5681, 0.4259], ["H", "4e", 0.219, 0.622, 0.6788], ["H", "4e", 0.2323, 0.699, -0.0205], ["H", "4e", 0.2859, 0.6841, 0.6097], ["H", "4e", 0.4316, 0.2399, 0.4557], ["H", "4e", 0.2449, 0.7317, 0.1858], ["H", "4e", 0.5251, 0.1158, 0.5167], ["Cu", "4e", 0.2251, 0.0188, 0.405], ["C", "4e", 0.0552, 0.0979, 0.1411], ["C", "4e", 0.0765, 0.1445, 0.0623], ["C", "4e", 0.0974, 0.6551, 0.6195], ["C", "4e", 0.3936, 0.1245, 0.3865], ["C", "4e", 0.4113, 0.1714, 0.3099], ["C", "4e", 0.3968, 0.7126, 0.0941], ["I", "4e", 0.305, 0.0284, 0.7517]], "relaxed_in": "r²SCAN+rVV10", "starting_structure": "a measured one from the Crystallography Open Database"}, "values": {"mean_charges_e": {"N": -1.29, "H": 0.05, "Cu": 0.45, "C": 0.36, "I": -0.43}, "charges_of_unlike_sites_e": {"H1": 0.03, "H2": 0.1, "H3": 0.04, "H4": 0.02, "H5": 0.05, "H6": 0.07, "H7": 0.05, "H8": 0.08, "C1": 0.52, "C2": 0.58, "C3": -0.03, "C4": 0.52, "C5": 0.57, "C6": -0.03}, "mean_basin_volumes_Å3": {"N": 14.9, "H": 6.9, "Cu": 14.1, "C": 9.6, "I": 41.5}}, "ground_state": {"method": "r²SCAN+rVV10", "program": "our DFT code", "energy_above_hull_meV_per_atom": 181, "magnetic_order": "none"}, "notes_on_the_results": {"notes": ["The remaining notes are on the crystal's structure and ground state.", "Its volume ends 7% smaller than in the measured structure from which it began. The calculation leaves out thermal and zero-point expansion.", "Another structure of this formula, a measured one (COD 7040838) in space group P2_1/c too but with its atoms arranged differently, lies 8 meV per atom below the crystal."]}, "run_times": {"this_property": ["Our DFT code, r²SCAN+rVV10 single point with Bader charges (72 atoms, 48 k-points): 66 s on 16 vCPUs (AMD EPYC)."]}}